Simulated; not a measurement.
{"step": "Si–H + H′₂ → Si–H′ + HH′", "site": "a dangling bond on Si, backed by two Si and one O", "place": "0.7 Å into the Si from interface 2, Si(001) under SiO₂", "stack": "SiO₂ on Si(001) (model 3)", "series": ["a molecule that takes the H off one passivated site (at H111, a dangling bond on Si, backed by two Si and one O) in a stack of SiO₂ on Si(001) (model 3), by the molecule", "the step X–H + H′₂ → X–H′ + HH′ (X is the site's own atom), at the dangling bonds in a stack of SiO₂ on Si(001) (model 3)", "X–H + H′₂ → X–H′ + HH′ (X is the site's own atom), at the dangling bond that H111 leaves in a stack of SiO₂ on Si(001) (model 3), and in stacks of the same bonding, by the channel's share of Ge"], "model": "The clean cell has 208 atoms and is 10.9 × 10.9 Å in the plane. It repeats 18 Å of Si and 12 Å of amorphous SiO₂, with no vacuum. In the plane the Si has r²SCAN's lattice constant (a = 5.444 Å). The film is one small, fully bonded network of about 2.2 g/cm³, which stands in for the glass. The channel's atoms with one, two and three bonds to O number 2, 5 and 2 at interface 1, and 2, 5 and 0 at interface 2. The cell is one of 48 networks that were annealed by switching bonds under a model of springs, with six H atoms on chosen sorts of site. The learned potential PET-MAD relaxed the lowest, and r²SCAN chose among eight for a low energy, a clean gap, a small field in the channel and a usual density. The cell was aged until 47 anneals and pushes with PET-MAD proposed nothing that r²SCAN put 0.01 eV lower. r²SCAN then relaxed its atoms and its period. A real interface has many local structures, and this is only one. The disorder of so small a cell leaves a built-in field of about 0.5 V/nm in the film, in HSE06, which shifts its levels with depth.", "method": "Plane-wave PAW DFT in our DFT code, with waves that fade out about a cutoff of 510 eV and end at 561, the one k-point (¼, ¼, ¼) and 0.01 eV of Gaussian smearing. A model of springs sketched routes for this step, with its possible partners and the sides from which they meet. PET-MAD and another learned potential followed those, and proposed 2 routes. The meta-GGA r²SCAN took a single point at each one's top, and relaxed the ends of each, with all atoms free in a fixed lattice. It ran a climbing-image nudged elastic band of five inner images on 1 of them. The screened hybrid HSE06 then relaxed that route's ends and band again. The values in the double range-separated hybrid HISS are single points on HSE06's structures. The values in r²SCAN+rVV10 and the GGA RPBE are single points on r²SCAN's structures. The periodic images of each stage's fitted dipole are removed by this study's own model of layered dielectrics. Every functional's start, top and end were solved with a search for lower electronic states. This is one step at one site of one model, and another mechanism can be lower. The energies have no vibrations, tunnelling or temperature.", "known_errors": "Against 10 measured activation energies of H₂'s reaction with dangling bonds and of the H's loss, with zero-point terms, HSE06 was 0.35 eV off on average (16% of their size). That missed our marks, but beat predicting no change between like cases. The others' mean misses were: HISS 0.36 eV (17%), r²SCAN 0.39 eV (18%). At the Si and Ge of a channel, its barriers counted from H₂ in the gas were on average 0.33 eV too low (21%), and its energies to free an H atom 0.48 eV too high (18%). Some of the measured barriers count from H₂ dissolved in the oxide, which could move that first error by 0.1 eV (6%) either way. Those are all in Si, SiGe, SiC or SiO₂, and no other material's, passivant's or step's energy was checked. In 162 cases drawn at random, a wider search from another seed found a top over 0.1 eV lower in r²SCAN for 11, by up to 1.05 eV (65% of its barrier). In 124 cases, VASP's r²SCAN barrier on the same structures differed by 0.01 eV on average (0.9%).", "notes": ["In r²SCAN another route's end, with the products placed otherwise, lies 0.20 eV under this one's, so the barrier from there is that much higher."], "conventions": "The reaction energy is the end's less the start's. Each is this route's own local minimum, with the reactants or the products side by side, and their lowest form can lie well under it. Atoms keep their numbers in the clean stack, but for added ones and the site's own H, which follow those, and z runs across the layers. Each near atom is given in one periodic image, so a bond may cross the cell's edge. An IAO charge is an atom's charge in our DFT code's intrinsic atomic orbitals.", "bonds_in_HSE06": {"broken": ["Si1–H209", "H210–H211"], "formed": ["Si1–H210", "H209–H211"]}, "barrier_eV": {"HSE06": 1.44, "HISS": 1.65, "r²SCAN": 1.46, "r²SCAN+rVV10": 1.46, "RPBE": 1.33}, "reverse_barrier_eV": {"HSE06": 1.41, "HISS": 1.54, "r²SCAN": 1.34, "r²SCAN+rVV10": 1.33, "RPBE": 1.34}, "reaction_energy_eV": {"HSE06": 0.03, "HISS": 0.11, "r²SCAN": 0.13, "r²SCAN+rVV10": 0.13, "RPBE": -0.01}, "eV over the neutral passivated site alone and H₂ in the gas": {"start": {"HSE06": 0.8, "HISS": 0.74, "r²SCAN": 0.73, "r²SCAN+rVV10": 0.64, "RPBE": 1.11}, "top": {"HSE06": 2.24, "HISS": 2.39, "r²SCAN": 2.2, "r²SCAN+rVV10": 2.1, "RPBE": 2.44}, "end": {"HSE06": 0.82, "HISS": 0.85, "r²SCAN": 0.86, "r²SCAN+rVV10": 0.77, "RPBE": 1.1}}, "agreement_of_the_functionals": {"spread_of_the_barrier": "0.32 eV, or 22% of HSE06's barrier", "all_give_the_reaction_energy_one_sign": false}, "paths": {"HSE06": {"distance_along_it_angstrom": [0.0, 0.6, 1.71, 2.68, 3.77, 4.82, 5.71], "uncorrected_energy_eV": [0.0, 0.03, 0.2, 0.57, 1.44, 0.17, 0.03], "lengths_angstrom": {"Si1–H209": [1.45, 1.45, 1.46, 1.51, 1.73, 2.24, 2.28], "Si1–H210": [2.68, 2.65, 2.53, 2.27, 1.66, 1.48, 1.47], "H209–H211": [1.85, 1.86, 1.83, 1.72, 1.19, 0.76, 0.76], "H210–H211": [0.74, 0.74, 0.74, 0.74, 0.94, 1.76, 2.22]}}, "r²SCAN": {"distance_along_it_angstrom": [0.0, 0.92, 1.91, 2.89, 3.8, 4.78, 5.78], "uncorrected_energy_eV": [0.0, 0.06, 0.24, 0.68, 1.47, 0.32, 0.13], "lengths_angstrom": {"Si1–H209": [1.46, 1.46, 1.46, 1.52, 1.71, 2.18, 2.27], "Si1–H210": [2.7, 2.64, 2.53, 2.22, 1.67, 1.48, 1.47], "H209–H211": [1.86, 1.85, 1.85, 1.67, 1.16, 0.75, 0.76], "H210–H211": [0.74, 0.74, 0.74, 0.75, 0.96, 1.73, 2.25]}}}, "hydrogen's_vibrations_in_r²SCAN": {"moving_atoms_with_all_others_held": ["H209", "H210", "H211"], "harmonic_modes_per_cm": {"start": [267, 392, 566, 575, 651, 698, 874, 2366, 4459], "top": ["1068i", 446, 703, 815, 1050, 1190, 1478, 1873, 2145], "end": [397, 507, 541, 613, 659, 677, 892, 2287, 3994]}, "zero_point_energy_to_add_eV": {"barrier": {"H": -0.071, "D": -0.05}, "reverse_barrier": {"H": -0.054, "D": -0.038}, "reaction_energy": {"H": -0.017, "D": -0.012}}}, "rates": {"about": "Estimates as (kT/h) exp(−barrier/kT), with any zero-point term above, and with no entropy or tunnelling. They are for atoms that already lie as at that end, so the supply of a reactant isn't in them. A barrier under 0.15 eV has none, nor has a path with no top between its ends, or an end that is held or that lies over a dip. The isotope ratio is from the harmonic partition functions of the modes above. An error of 0.1 eV is a factor of 18 at 125 °C, and of 6 at 400 °C.", "forward at 125 °C": {"log10_per_second": {"HSE06": -4.4, "HISS": -7.1, "r²SCAN": -4.7, "r²SCAN+rVV10": -4.7, "RPBE": -3.0}, "spread_in_decades": 4.1, "rate_over_that_with_D_for_every_moving_H": 3.0}, "forward at 400 °C": {"log10_per_second": {"HSE06": 2.9, "HISS": 1.3, "r²SCAN": 2.7, "r²SCAN+rVV10": 2.7, "RPBE": 3.7}, "spread_in_decades": 2.4, "rate_over_that_with_D_for_every_moving_H": 2.4}, "reverse at 125 °C": {"log10_per_second": {"HSE06": -4.2, "HISS": -5.9, "r²SCAN": -3.4, "r²SCAN+rVV10": -3.2, "RPBE": -3.4}, "spread_in_decades": 2.7, "rate_over_that_with_D_for_every_moving_H": 2.4}, "reverse at 400 °C": {"log10_per_second": {"HSE06": 3.0, "HISS": 2.0, "r²SCAN": 3.5, "r²SCAN+rVV10": 3.6, "RPBE": 3.5}, "spread_in_decades": 1.6, "rate_over_that_with_D_for_every_moving_H": 2.1}}, "electrons_in_HSE06": {"gap of Si, eV": 1.13, "start": {"iao_charges": {"H209": -0.11, "H210": 0.0, "H211": 0.01, "Si1": 0.69}}, "top": {"iao_charges": {"H209": -0.23, "H210": -0.05, "H211": 0.15, "Si1": 0.74}}, "end": {"iao_charges": {"H209": 0.02, "H210": -0.12, "H211": 0.01, "Si1": 0.68}}}, "ends_in_HSE06": {"start": [{"atom": "H209", "bonds_angstrom": {"Si1": 1.455}}, {"atom": "H210", "bonds_angstrom": {"H211": 0.738}}, {"atom": "H211", "bonds_angstrom": {"H210": 0.738}}, {"atom": "Si1", "bonds_angstrom": {"H209": 1.455, "O154": 1.639, "Si10": 2.324, "Si9": 2.342}, "bond_angles_degrees": [105.3, 106.1, 108.4, 110.8, 110.8, 114.9]}], "end": [{"atom": "H209", "bonds_angstrom": {"H211": 0.762}}, {"atom": "H210", "bonds_angstrom": {"Si1": 1.465}}, {"atom": "H211", "bonds_angstrom": {"H209": 0.762}}, {"atom": "Si1", "bonds_angstrom": {"H210": 1.465, "O154": 1.639, "Si9": 2.359, "Si10": 2.364}, "bond_angles_degrees": [104.4, 106.7, 107.4, 108.2, 114.2, 116.2]}]}, "near_atoms_in_HSE06_angstrom": {"start": {"H211": [-1.4, 0.01, -1.34], "H210": [-2.12, -0.12, -1.42], "H209": [0.04, -0.56, -0.31], "Si1": [-0.79, -1.41, 0.52], "O187": [1.76, 0.43, -0.7], "Si2": [2.29, 1.56, 0.36], "O154": [-1.67, -2.39, -0.45], "Si9": [-2.06, 0.03, 1.87], "Si133": [1.93, 0.1, -2.28], "O178": [0.48, -0.08, -2.96], "Si10": [0.69, -2.65, 1.81], "O156": [-2.77, 1.96, -0.58], "Si12": [0.7, 2.84, 1.58], "O207": [-1.07, 2.03, -2.64], "Si17": [-0.63, 1.49, 3.05], "Si142": [-0.66, 0.85, -3.64], "Si139": [-2.11, 2.87, -1.72], "Si6": [-3.6, 1.24, 0.61], "Si18": [2.09, -1.21, 3.08], "Si13": [3.53, 0.18, 1.79], "O202": [2.7, -1.3, -2.52], "Si129": [-2.54, -2.9, -1.72], "O189": [-3.27, -1.65, -2.47], "Si26": [0.72, 0.15, 4.43], "O162": [-1.91, -0.07, -4.1], "O184": [-4.69, 0.15, 0.0], "Si136": [-3.41, -0.52, -3.65], "Si19": [-0.69, -3.97, 3.16], "O165": [-4.18, 0.87, -3.28]}, "top, those over 0.1 Å from the start": {"H211": [0.0, 0.0, 0.0], "H210": [-0.59, -0.26, -0.69], "H209": [0.3, -0.06, 1.15], "Si1": [-0.81, -1.27, 0.61], "O154": [-1.54, -2.3, -0.46], "Si9": [-2.15, 0.06, 1.95], "O156": [-2.69, 1.7, -0.64], "Si139": [-2.1, 2.75, -1.7], "Si129": [-2.45, -2.82, -1.69], "O189": [-3.18, -1.55, -2.41]}, "end, those over 0.1 Å from the start": {"H211": [0.39, 0.39, 1.32], "H210": [-0.29, -0.51, -0.59], "H209": [0.88, -0.2, 1.35], "Si1": [-0.86, -1.37, 0.45], "O154": [-1.78, -2.45, -0.37], "O156": [-2.68, 1.7, -0.65], "Si139": [-2.09, 2.76, -1.71]}}, "run_times": ["r²SCAN relaxation in our DFT code (208 atoms): 37 s on 16 vCPUs (AMD EPYC).", "r²SCAN single point with a search for lower states in our DFT code (208 atoms): 67 s on 16 vCPUs (AMD EPYC).", "sketches of the reaction's routes from a model of springs: 6 s on 2 vCPUs (AMD EPYC).", "searches for saddles and their ends with a learned potential, and not DFT (210 atoms): 45 s on one shared H100.", "r²SCAN single point in our DFT code, 2 runs (210 atoms): 52 to 146 s each on 16 vCPUs (Intel Xeon).", "r²SCAN relaxation of a reaction's end in our DFT code, 4 runs (210 atoms): 63 to 148 s each on 16 vCPUs (Intel Xeon).", "search of the reaction's routes with the learned potential PET-MAD (210 atoms): 475 s on 16 vCPUs (AMD EPYC).", "r²SCAN elastic band in our DFT code (210 atoms): 1,712 s on 16 vCPUs (Intel Xeon).", "r²SCAN single point with a search for lower states in our DFT code, 3 runs (210 atoms): 10 s each on one H100.", "HSE06 relaxation in our DFT code (208 atoms): 17 s on one H200.", "HSE06 single point with a search for lower states in our DFT code (208 atoms): 27 s on one H200.", "HSE06 relaxation of a reaction's end in our DFT code, 2 runs (210 atoms): 12 to 13 s each on one H100.", "HSE06 elastic band in our DFT code (210 atoms): 84 s on one H100.", "HSE06 single point with a search for lower states in our DFT code, 3 runs (210 atoms): 27 s each on one H100.", "HISS single point with a search for lower states in our DFT code, 3 runs (210 atoms): 40 to 42 s each on one H100.", "HISS single point with a search for lower states in our DFT code (208 atoms): 50 s on one H200.", "RPBE single point with a search for lower states in our DFT code, 3 runs (210 atoms): 9 s each on one H100.", "RPBE single point with a search for lower states in our DFT code (208 atoms): 53 s on 16 vCPUs (AMD EPYC).", "r²SCAN+rVV10 single point with a search for lower states in our DFT code, 3 runs (210 atoms): 9 to 10 s each on one H100.", "r²SCAN+rVV10 single point with a search for lower states in our DFT code (208 atoms): 80 s on 16 vCPUs (AMD EPYC).", "r²SCAN displacements of hydrogen in our DFT code, 3 runs (210 atoms): 454 to 531 s each on 16 vCPUs (AMD EPYC 9755)."]}